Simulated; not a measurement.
{"formula": "RbCeO(AsO4)", "space_group": "C2/c", "property": "spin–orbit splittings at the band edges", "method": {"name": "r²SCAN with spin–orbit coupling", "program": "dft", "known_error": "In our tests on 11 semiconductors with no atom heavier than tellurium, r²SCAN's split-off energies were typically 5% under the measured ones (in Carrier and Wei, arXiv:cond-mat/0403409), while its gaps are usually too narrow, and its spin splittings have had only one test against measurement (Sakano et al., arXiv:1205.3005)."}, "notes": ["The bands, and so the gap, were made self-consistent with spin–orbit coupling, with no atom moved.", "The crystal has an inversion, which with time reversal keeps every level twofold, so no band's spins are split.", "Coordinates of k are in the reciprocal axes of the conventional cell.", "The remaining notes are on the crystal's structure and ground state.", "The gap in r²SCAN is typically 20 to 30% too narrow, by our tests."], "structure": {"cell": {"a": 7.494, "b": 10.059, "c": 7.986, "beta": 114.49}, "sites": [["Rb", "4e", 0, 0.3351, 0.25], ["Ce", "4a", 0, 0, 0], ["As", "4e", 0, 0.6876, 0.25], ["O", "4e", 0, 0.0617, 0.25], ["O", "8f", 0.0847, 0.2149, 0.625], ["O", "8f", 0.1808, 0.4125, 0.8933]], "relaxed_in": "r²SCAN", "starting_structure": "a calculated one from the Alexandria database"}, "values": {"r²SCAN_gap_without_the_coupling_eV": 2.27, "r²SCAN_gap_with_the_coupling_eV": 2.14, "valence_top_at": "zone-boundary point k = (0.5, 0.5, 0)", "conduction_bottom_at": "near k = (0.67, 0, 0.08)", "valence_spin_splitting_meV": 0, "valence_spin_splitting_coefficient_α_eV_Å": 0, "conduction_spin_splitting_meV": 0, "conduction_spin_splitting_coefficient_α_eV_Å": 0}, "ground_state": {"method": "r²SCAN", "program": "dft", "energy_above_hull_meV_per_atom": 16, "magnetic_order": "none"}, "notes_on_the_results": {"notes": ["Without the coupling, neither edge is a threefold level that lies clear of the other bands, so no split-off energy is given."]}, "run_times": {"this_property": ["r²SCAN+SOC single point with band energies (16 atoms, 36 k-points, with a search for the band edges over many further k-points): 24 s on 16 vCPUs (Intel Xeon)."]}}